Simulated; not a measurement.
{"formula": "La4PdAu", "space_group": "P4/mcc", "property": "relaxed structure and formation energy", "method": {"name": "r²SCAN", "program": "dft", "known_error": "On alloys and other crystals with few anions or none in our tests, it missed measured formation enthalpies by 0.05 eV per atom and volumes by 1.5% on average. Its competing phases and elements may have used any of our builds. Put on one zero, their energies agreed within 0.13 meV per atom in nine of ten, but about one magnetic run in fifty ended in another state."}, "notes": ["A learned potential took the relaxation's first steps, and DFT finished it. No distortion of lower symmetry was looked for, except any that an order of spins or orbitals brings, so the crystal may be unstable against one.", "The values with spin–orbit coupling rest on a further run, with no atom moved and the spins started along c. All the others leave it out.", "The hull is built from a list of measured and predicted phases of these elements, in the same method. Most of those were relaxed by a learned potential and then loosely by DFT, which in a few left the potential's cell as it was.", "In our tests the cohesive energies of 22 transition metals missed by 0.4 eV per atom on average, and a compound carries its elements' errors in proportion.", "The states at the Fermi level are averaged over about 0.1 eV.", "The formation energy is relative to double hcp La, fcc Pd (ferromagnetic in r²SCAN, unlike the real metal; the moments lower that metal by about 10 meV per Pd atom) and fcc Au.", "Our list of phases has no other structure of this formula, so none was compared.", "r²SCAN can give a metal moments that are too large, or that the real one lacks, and can choose the wrong order."], "structure": {"cell": {"a": 7.399, "c": 6.637}, "sites": [["La", "8m", 0.1713, 0.3211, 0], ["Pd", "2a", 0, 0, 0.25], ["Au", "2c", 0.5, 0.5, 0.25]], "relaxed_in": "r²SCAN", "before_relaxation": {"source": "a calculated one from the Alexandria database", "space_group": "P4/mcc", "cell": {"a": 7.353, "c": 6.687}, "sites": [["La", "8m", 0.1699, 0.3217, 0], ["Pd", "2a", 0, 0, 0.25], ["Au", "2c", 0.5, 0.5, 0.25]]}}, "values": {"formation_energy_eV_per_atom": -0.561, "energy_above_hull_meV_per_atom": 47, "cohesive_energy_eV_per_atom": 4.44, "band_gap_eV": 0.0, "states_at_fermi_level_per_eV_per_atom": 0.65, "unenhanced_sommerfeld_coefficient_mJ_per_K2_per_mol_of_atoms": 1.54, "density_g_per_cm3": 7.85, "volume_Å3_per_atom": 30.27, "magnetic_order": "antiferromagnetic", "kind_of_order_is_decided_in_this_method": true, "net_moment_μB_per_formula_unit": 0.0, "formation_energy_with_spin_orbit_eV_per_atom": -0.568, "band_gap_with_spin_orbit_eV": 0.0, "states_at_fermi_level_with_spin_orbit_per_eV_per_atom": 0.67, "dimensions_of_bonding": 3, "is_polar": false, "nearest_neighbours_Å": {"La–Pd": 3.16, "La–Au": 3.23}, "neighbours": {"La": "2 Pd at 3.16 Å, 2 Au at 3.23 Å and 7 La at 3.66 to 3.92 Å", "Pd": "8 La at 3.16 Å and 2 Pd at 3.32 Å", "Au": "8 La at 3.23 Å and 2 Au at 3.32 Å"}, "lowest_mixture_of_other_formulas": [{"formula": "La2Au", "space_group": "Pnma", "share_of_atoms": 0.5, "formation_energy_eV_per_atom": -0.632, "structure_is_from": "the Materials Project"}, {"formula": "La7Pd3", "space_group": "P6_3mc", "share_of_atoms": 0.417, "formation_energy_eV_per_atom": -0.534, "structure_is_from": "the Materials Project"}, {"formula": "LaPd", "space_group": "Cmcm", "share_of_atoms": 0.083, "formation_energy_eV_per_atom": -0.844, "structure_is_from": "the Materials Project"}], "energy_above_that_mixture_meV_per_atom": 47}, "run_times": {"relaxation_and_ground_state": ["The learned potential PET-MAD, first guess at the structure, which DFT may not use (12 atoms): 10 s on 4 vCPUs (Intel Xeon).", "r²SCAN single point, 23 runs (12 atoms): from 14 s (96 k-points, light settings) to 3.5 min (96 k-points, spin-polarised, light settings) on 4 vCPUs (Intel Xeon), summing to 37 min.", "r²SCAN single point, 30 runs (spin-polarised): from 23 s (24 atoms, 48 k-points, light settings) to 2.1 min (24 atoms, 75 k-points, light settings) on 16 vCPUs, summing to 28 min.", "r²SCAN relaxation, 5 runs: from 12 s (12 atoms, 108 k-points, 6 steps) to 2.1 min (24 atoms, 128 k-points, spin-polarised, 2 steps) on 16 vCPUs, summing to 6.1 min.", "r²SCAN single point with band energies (24 atoms, 128 k-points, bands at 58 k-points, spin-polarised): 4.0 min on 16 vCPUs (AMD EPYC).", "r²SCAN single point with density of states (24 atoms, 32 k-points, 256-point k-mesh for the density of states, spin-polarised): 2.5 min on 16 vCPUs (Intel Xeon).", "r²SCAN+SOC single point with density of states (24 atoms, 32 k-points, 256-point k-mesh for the density of states): 6.5 min on 16 vCPUs (AMD EPYC).", "Together these used 15 vCPU-hours."]}}